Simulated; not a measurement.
{"kind": "a ferroelectric domain wall in a random alloy", "material": "Ga₀.₅₆₅Sc₀.₄₃₅N", "phase": "wurtzite (P6₃mc), whose non-polar parent has flat hexagonal layers. That phase is assumed, and needn't be the stable one, nor switch in practice", "condition": "on its own relaxed lattice", "wall": "180° wall on (21-30), an IDB* with a kink every 2½ cells, whose step moves those kinks", "method": "Plane-wave PAW DFT at 0 K, with no applied field and no zero-point energy, in the DFT code, whose builds are named with the runs below. The main method is r²SCAN+rVV10, on whose forces the structures were relaxed. The periodic cell has 216 sites and two walls, and is 30 Å long. It holds one random arrangement (number 1), with the guests spread evenly over the planes, and its lattice is the single domain's, relaxed in the host's shape. The wall's energy is the mean of four walls, from two cells in which the domains have changed places, so that the alloy's local preference for either domain cancels. One wall was then put at four places, 1.1 Å apart, which climbing elastic bands join. The learned potential PET-MAD proposed starts and steps. It relaxed 6 shaken copies of each single domain, 11 of each place of the wall and several starting paths for each band, and DFT tried the lowest. A copy of a single domain in which a row had reversed wasn't counted, though in a rich alloy one can be lower. The values in r²SCAN, PBEsol, LDA and HSE06 are single points on the main method's structures, stretched as each one's lattice of the pure host is, which tend to agree better than separate relaxations would. In a rich alloy the pure host's stretch leaves the other methods under stress. The DFT code's energies are on a shifted 2×2×1 k-mesh, at a cutoff of 540 eV (510 in HSE06). Its search for lower electronic states was on for each of those points, which were closed shells, without spin. Each step reverses only two columns, so its barrier goes by the few cations in those, and no mean is given.", "numerical_checks": "One arrangement in a small cell is only a sample. Along one series of AlScN the wall's energy strayed from a smooth trend by up to about 20%. Barriers hold only for the cell that is named, since in AlN eight lone defects' effects on one changed by 100% of their mean size, on average, in a cell of twice the area.", "series": ["The 180° wall on (21-30), an IDB* with a kink every 2½ cells, whose step moves those kinks, in GaN alloyed with Sc, in arrangement 1, changing the share of its Ga that is replaced", "The 180° wall on (21-30), an IDB* with a kink every 2½ cells, whose step moves those kinks, in GaN with about 44% of its Ga replaced, in arrangement 1, changing the guests"], "lab_check": "No measured barrier or binding energy was found, nor any directly measured wall energy, so those are unchecked. The main method met five of six marks on walls' structure and gap, which were set beforehand. At GaN's (10-10) wall one domain's Ga layers lie 7.5 pm along c from the other's N layers, against a measured 8 ± 1 (7% less), and the wall expands by 4.7 pm, against 0 ± 4, which is the miss (1.7% of the planes' spacing; Labat et al., doi:10.1021/acsnano.5b03857). That plane is lower than (11-20), as is seen. The gap there is unchanged within 0.4%, where luminescence suggests a fall of 0.55% (arXiv:1607.04036). That met its mark only barely, so small changes of a gap shouldn't be trusted. In GaN with 31% Sc, the steps between facing columns are 2% larger for the metals, and 15% smaller for N, than those imaged in a film that its authors modelled at that share (arXiv:2312.08645).", "wall_energy_mJ_per_m2": {"r²SCAN+rVV10": 223, "r²SCAN": 213, "PBEsol": 204, "LDA": 219, "HSE06": 206}, "agreement": "The methods agree on the sign of the wall's energy, and span 9% of the largest value.", "frame": "The wall lies in the xy plane, with the domain A above it and B below, and a step moves it upwards, so that B grows. From the non-polar parent, A's cations are shifted against its anions towards +x, and B's towards −x, and at a 90° wall both towards +z as well. A row is a line of atoms along x.", "steps": [{"band": 1, "cations_in_the_rows_that_reverse": {"Ga": 2, "Sc": 2}, "barrier_upwards_and_downwards_eV": {"r²SCAN+rVV10": [0.41, 0.354], "r²SCAN": [0.42, 0.364], "PBEsol": [0.395, 0.352], "LDA": [0.403, 0.358], "HSE06": [0.436, 0.382]}}, {"band": 2, "cations_in_the_rows_that_reverse": {"Ga": 2, "Sc": 2}, "barrier_upwards_and_downwards_eV": {"r²SCAN+rVV10": [0.162, 0.564], "r²SCAN": [0.166, 0.559], "PBEsol": [0.154, 0.504], "LDA": [0.16, 0.529], "HSE06": [0.175, 0.556]}}, {"band": 3, "cations_in_the_rows_that_reverse": {"Ga": 2, "Sc": 2}, "barrier_upwards_and_downwards_eV": {"r²SCAN+rVV10": [0.566, 0.526], "r²SCAN": [0.564, 0.526], "PBEsol": [0.512, 0.468], "LDA": [0.542, 0.494], "HSE06": [0.561, 0.523]}}], "in_r²SCAN+rVV10": {"lattice_Å": {"a": 3.343, "c": 5.166}, "shift_between_the_domains_as_a_share_of_the_pure_host's": 0.876, "wall's_area_in_the_cell_Å2": 91.4, "pure_host's_wall_energy_mJ_per_m2": 390, "bonds_and_charges": {"about": "An ion's neighbours are the counter-ions within 1.27 times the mean of its three shortest bonds.", "in_a_single_domain": {"Ga": {"ions_by_number_of_neighbours": {"4": 61}, "shortest_mean_longest_bond_Å": [1.913, 1.968, 2.039], "least_and_most_Bader_charge": [1.6, 1.66]}, "N": {"least_and_most_Bader_charge": [-1.84, -1.64]}, "Sc": {"ions_by_number_of_neighbours": {"4": 47}, "shortest_mean_longest_bond_Å": [2.025, 2.08, 2.187], "least_and_most_Bader_charge": [1.87, 1.91]}}, "within_2.9_Å_of_the_walls": {"Ga": {"ions_by_number_of_neighbours": {"4": 27}, "shortest_mean_longest_bond_Å": [1.904, 1.97, 2.106], "least_and_most_Bader_charge": [1.59, 1.66]}, "N": {"least_and_most_Bader_charge": [-1.82, -1.65]}, "Sc": {"ions_by_number_of_neighbours": {"4": 21}, "shortest_mean_longest_bond_Å": [2.025, 2.078, 2.16], "least_and_most_Bader_charge": [1.87, 1.91]}}}}, "gap_on_the_k-mesh,_which_misses_Γ,_in_a_single_domain_and_with_the_walls_eV": {"r²SCAN+rVV10": [3.58, 3.49], "HSE06": [4.38, 4.28]}, "structure_in_r²SCAN+rVV10": {"about": "The atoms within 2.9 Å of the plane where the domains were joined, in Å.", "cell": [[10.331, 0.0, 0.0], [0.0, 8.845, 0.0], [0.015, 3.116, 29.672]], "atoms": ["Ga 2.155 4.391 -2.599", "N 0.184 4.343 -2.486", "Ga 7.337 4.453 -2.623", "N 5.423 4.540 -2.659", "Ga -0.521 8.221 -1.816", "N 2.878 8.225 -1.859", "Sc 4.924 8.196 -1.862", "N 7.789 8.220 -1.870", "Sc 2.218 1.281 -1.620", "N 0.072 1.222 -1.556", "Ga 7.316 1.321 -1.586", "N 5.309 1.346 -1.603", "Ga -0.435 5.066 -0.805", "N 2.805 4.973 -0.873", "Sc 4.904 5.048 -0.723", "N 7.858 5.058 -0.800", "Sc 2.214 6.899 -0.460", "N 0.060 6.928 -0.455", "Ga 7.327 6.906 -0.413", "N 5.302 6.986 -0.241", "Ga 0.217 1.857 0.287", "N 2.281 1.825 0.346", "Sc 5.332 1.904 0.389", "N 7.434 1.964 0.268", "Sc 2.665 3.760 0.806", "N -0.287 3.716 0.633", "Ga 8.009 3.744 0.702", "N 4.775 3.793 0.935", "Ga 0.207 7.589 1.404", "N 2.202 7.495 1.508", "Ga 5.471 7.505 1.613", "N 7.453 7.447 1.441", "Sc 2.829 0.564 1.858", "N -0.321 0.609 1.676", "Sc 7.913 0.590 1.766", "N 4.984 0.527 1.936", "Sc 0.094 4.407 2.589", "N 2.144 4.338 2.738", "Ga 5.481 4.374 2.625", "N 7.497 4.364 2.540", "N -0.360 6.411 2.815", "Ga 8.027 6.288 2.853"]}, "run_times": ["r²SCAN+rVV10 relaxation of the unit cell, with starts or steps proposed by the learned potential PET-MAD, and its Berry phases (4 atoms): 25 s on 8 vCPUs (AMD EPYC).", "r²SCAN+rVV10 relaxations and elastic bands of a clean wall in the DFT code, with starts or steps proposed by the learned potential PET-MAD (108 atoms): 1,706 s on 8 vCPUs (AMD EPYC).", "r²SCAN+rVV10 single points, with a search for lower electronic states (108 atoms): 219 s on 8 vCPUs (AMD EPYC).", "r²SCAN+rVV10 relaxations of the alloy's two single domains, in the DFT code, with starts or steps proposed by the learned potential PET-MAD (216 atoms): 587 s on 16 vCPUs (AMD EPYC).", "r²SCAN+rVV10 relaxations of the alloy with the wall at one place, in the DFT code, with starts or steps proposed by the learned potential PET-MAD, 5 runs (216 atoms): 277 to 738 s each on 16 vCPUs (AMD EPYC, AMD EPYC 9755, Intel Xeon, Intel Xeon 6975P-C).", "r²SCAN+rVV10 elastic bands of one step of the wall, in the DFT code, with starts or steps proposed by the learned potential PET-MAD, 3 runs (216 atoms): 2,370 to 2,545 s each on 16 vCPUs (AMD EPYC, Intel Xeon).", "r²SCAN+rVV10 single points, with a search for lower electronic states (216 atoms): 2,056 s on 16 vCPUs (AMD EPYC).", "r²SCAN relaxation of the unit cell, with starts or steps proposed by the learned potential PET-MAD, and its Berry phases (4 atoms): 25 s on 8 vCPUs (AMD EPYC).", "r²SCAN single points, with a search for lower electronic states (216 atoms): 7,701 s on 16 vCPUs (Intel Xeon).", "PBEsol relaxation of the unit cell, with starts or steps proposed by the learned potential PET-MAD, and its Berry phases (4 atoms): 22 s on 8 vCPUs (AMD EPYC).", "PBEsol single points, with a search for lower electronic states (216 atoms): 1,264 s on 16 vCPUs (AMD EPYC 9755).", "LDA relaxation of the unit cell, with starts or steps proposed by the learned potential PET-MAD, and its Berry phases (4 atoms): 28 s on 8 vCPUs (AMD EPYC).", "LDA single points, with a search for lower electronic states (216 atoms): 507 s on 16 vCPUs (AMD EPYC).", "HSE06 relaxation of the unit cell, with starts or steps proposed by the learned potential PET-MAD (4 atoms): 28 s on 8 vCPUs (AMD EPYC).", "HSE06 single points, with a search for lower electronic states (216 atoms): 257 s on one H100."]}